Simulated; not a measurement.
{"formula": "Mg7SiN6", "space_group": "Ibam", "property": "lattice thermal conductivity", "of": {"temperature_K": 300}, "method": {"name": "the phonons' Boltzmann equation with three-phonon, four-phonon and isotope scattering, and wave-like tunnelling between branches, on forces from r²SCAN", "program": "The DFT code, phono3py 4.13 and FourPhonon 1.3, with our own scripts for the force constants", "known_error": "In our test of r²SCAN near 300 K on 44 crystals that are bonded in three dimensions, it lay typically 13% above single crystals' measured values and 50% above polycrystals', and one in ten was off by a factor of 2."}, "notes": ["The crystal is taken as perfectly ordered, and any mixing of its elements on one kind of site, as in a solid solution, would usually lower the conductivity, and greatly if their masses differ widely.", "The conductivity is a mean over directions, for the perfect lattice as it is at 0 K, whether or not that survives to this temperature.", "The force constants were fitted to the forces in 50 randomly displaced supercells, with Born charges found by perturbation theory with r²SCAN.", "The strongest bonds set the cubic forces' share, which says little of a loosely held atom.", "The carriers' medians are weighted by the heat that each mode carries, and that of the free path needn't be the product of the other two. These medians follow whichever modes still carry the heat, so more scattering can raise them.", "Branches are counted from the lowest at each wavevector.", "The phonons' mesh has 210 wavevectors, and a listed mode's share of the heat is that of all its equivalent wavevectors together. The modes nearest Γ also stand for the longer waves that the mesh misses, so their shares, and those of the lowest frequencies, depend on the mesh.", "Tunnelling between branches is in the conductivity, and is left out of the shares of the heat and of the medians.", "An element's sites are numbered in the order in which the structure lists them.", "Wavevectors q are in the reciprocal axes of the conventional cell.", "The remaining notes are on the crystal's structure and ground state.", "The gap in r²SCAN is typically 20 to 30% too narrow, by our tests."], "structure": {"cell": {"a": 5.448, "b": 10.198, "c": 11.398}, "sites": [["Mg", "4a", 0, 0, 0.25], ["Mg", "8j", 0.2174, 0.0427, 0], ["Mg", "16k", 0.1057, 0.2712, 0.1202], ["Si", "4b", 0.5, 0, 0.25], ["N", "8j", 0.1291, 0.8449, 0], ["N", "16k", 0.1938, 0.3945, 0.3279]], "relaxed_in": "r²SCAN", "starting_structure": "a calculated one from the Alexandria database"}, "values": {"conductivity_W_per_m_K": 8.4, "conductivity_by_axis_W_per_m_K": {"a": 8.8, "b": 9.1, "c": 7.3}, "isotopically_pure_conductivity_W_per_m_K": 8.5, "conductivity_in_100_nm_grains_W_per_m_K": 5.5, "conductivity_by_axis_within_one_100_nm_grain_W_per_m_K": {"a": 5.8, "b": 5.7, "c": 4.9}, "frequency_below_which_heat_is_carried_in_100_nm_grains_cm-1": {"50%": 104, "90%": 307}, "percent_of_heat_by_the_lowest_three_branches_in_100_nm_grains": 63, "lattice_thermal_diffusivity_mm2_per_s": 3.2, "isochoric_heat_capacity_MJ_per_m3_K": 2.64, "heat_carriers": {"median_free_path_nm": 51, "median_speed_km_per_s": 5.2, "median_lifetime_ps": 9.1, "percent_of_heat_capacity_that_carries_half_the_heat": 0.48}, "frequency_below_which_heat_is_carried_cm-1": {"50%": 89, "90%": 253}, "percent_of_heat_by_frequency_cm-1": {"0 to 100": 61, "100 to 150": 20, "150 to 200": 6, "200 to 250": 3, "250 to 300": 4, "300 to 350": 2, "over 350": 4}, "percent_of_heat_by_branch": {"1": 23, "2": 29, "3": 24, "4": 4, "5": 1, "6": 1, "7 to 84": 18}, "modes_that_carry_the_most_heat": [{"branch": 3, "at": "q = (0, 1/5, 0)", "equivalent_wavevectors": 2, "frequency_cm-1": 65, "speed_km_per_s": 9.9, "lifetime_ps": 26, "percent_of_heat": 5.4}, {"branch": 2, "at": "q = (1/7, 1/5, 0)", "equivalent_wavevectors": 4, "frequency_cm-1": 70, "speed_km_per_s": 6.5, "lifetime_ps": 24, "percent_of_heat": 5.1}, {"branch": 3, "at": "q = (1/7, 0, 0)", "equivalent_wavevectors": 2, "frequency_cm-1": 89, "speed_km_per_s": 10.0, "lifetime_ps": 16, "percent_of_heat": 5.1}, {"branch": 3, "at": "q = (1/7, 1/5, 0)", "equivalent_wavevectors": 4, "frequency_cm-1": 102, "speed_km_per_s": 9.2, "lifetime_ps": 9.1, "percent_of_heat": 3.8}, {"branch": 3, "at": "q = (0, 0, 1/3)", "equivalent_wavevectors": 2, "frequency_cm-1": 73, "speed_km_per_s": 7.2, "lifetime_ps": 17, "percent_of_heat": 3.1}, {"branch": 2, "at": "q = (0, 0, 1/3)", "equivalent_wavevectors": 2, "frequency_cm-1": 57, "speed_km_per_s": 5.5, "lifetime_ps": 25, "percent_of_heat": 2.8}, {"branch": 2, "at": "q = (1/7, 1/5, 1/3)", "equivalent_wavevectors": 8, "frequency_cm-1": 86, "speed_km_per_s": 5.4, "lifetime_ps": 9.2, "percent_of_heat": 2.6}, {"branch": 2, "at": "q = (0, 1/5, 1/3)", "equivalent_wavevectors": 4, "frequency_cm-1": 66, "speed_km_per_s": 5.3, "lifetime_ps": 16, "percent_of_heat": 2.5}], "heat_capacity_weighted_anharmonic_linewidth_percent_of_frequency": 1.9, "cubic_forces_at_classical_thermal_displacements_percent_of_harmonic": 15, "four_phonon_percent_of_heat_carrying_phonons_scattering": 8, "tunnelling_percent_of_conductivity": 11}, "ground_state": {"method": "r²SCAN", "program": "dft", "energy_above_hull_meV_per_atom": 83, "magnetic_order": "none"}, "notes_on_the_results": {"notes": ["The conductivity would be 9% higher without four-phonon scattering, and unchanged in the relaxation-time approximation.", "Our own correction for the longest sound waves, which phono3py's mesh samples poorly, gives 17% of the conductivity.", "The grains' walls are taken to scatter every phonon. The conductivity in grains includes 0.89 W/(m K) of tunnelling, which was calculated again with the walls' scattering added to the modes' widths. The values by axis within one grain include tunnelling.", "Tunnelling isn't calculated again for the mean values without four-phonon scattering and with one isotope of each element, but is held at 0.89 W/(m K).", "By the fitted force constants, the lowest optical mode at Γ is 130 cm⁻¹, with 80% of its kinetic energy on Mg (67% on Mg3 and 13% on Mg2) and 17% on N (14% on N2); and the lowest mode of the waves that double the cell, at q = (1/2, 1/2, 0), is 46 cm⁻¹, moving the atoms mostly along c, with 69% of its kinetic energy on Mg (42% on Mg3 and 14% on Mg2) and 29% on N (22% on N2). A mode can be low because its atoms are heavy, so these shares needn't show which atom is held most loosely.", "A separate calculation of its harmonic spectrum, by frozen waves, found no imaginary mode at its own wavevectors."]}, "run_times": {"this_property": ["Drawing of randomly displaced supercells: 3 s on 4 vCPUs (AMD EPYC).", "r²SCAN single point, 54 runs: from 9 s (84 atoms, 6 k-points) to 33 s (140 atoms, 2×2×2 k-mesh) on 16 vCPUs (AMD EPYC), summing to 15 min.", "r²SCAN DFPT permittivity and Born charges with their ground state (28 atoms, 45 k-points, further k-points of its own for the field's response): 4 s on one H100 GPU.", "phono3py and FourPhonon, phonon Boltzmann transport with three-phonon scattering and randomly sampled four-phonon processes, after a fit of force constants to given forces (28 atoms, 210 three-phonon q-points): 8.2 min on 16 vCPUs (Intel Xeon).", "Together these used 6.1 vCPU-hours and 4 s of an H100."]}}